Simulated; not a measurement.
{"formula": "BaGe2P2", "space_group": "P4_2mc", "property": "point defect", "of": {"defect": "P vacancy"}, "method": {"name": "r²SCAN supercell at one k-point, searched from several starting structures in PBEsol, corrected for its size, and set against HSE06's band edges", "program": "VASP 6.6.1, with our DFT code for the band edges and the permittivity, and pydefect 0.10.1 for the correction", "known_error": "Seven anion vacancies' levels were 0.6 eV from measured ones on average; formation energies were 0.5 eV off for Schottky and Frenkel pairs, nearly all in halides, and a like calculation of neutral oxygen vacancies was 0.8 eV off."}, "notes": ["Charges from +3 to −1 were calculated, in a supercell of 60 atoms whose images lie 10.8 Å apart. There, at one mean-value k-point, away from Γ, VASP relaxed 15 defect structures with PBEsol, and then, with r²SCAN, the best at each charge that the defect held. A relaxation stops, often at its first step in the second functional, once it is predicted to gain under 4 meV more in the first or 8 meV in the second, and that gain is counted. One that runs out of steps may have up to 50 meV left. The size correction (after Kumagai and Oba) uses a static permittivity of 16.9 to 19.1 by axis."], "caution": "Some of these results are doubtful; see the notes after them.", "values": {"host_band_gap_eV": 1.25, "stable_charges": [1, 0, -1], "transition_levels": [{"charges": "+1/0", "above_valence_band_eV": 0.55, "below_conduction_band_eV": 0.7}, {"charges": "0/-1", "above_valence_band_eV": null, "below_conduction_band_eV": null}], "formation_energy_with_fermi_level_at_valence_band_top_eV": {"+3": 1.44, "+1": 0.79, "0": 1.34, "-1": null}, "formation_energy_with_fermi_level_in_mid_gap_eV": 1.34, "growth_for_these_energies": {"favours_the_defect": "most", "chemical_potentials_from_elements_at_0_K_eV": {"P": -0.51}, "in_equilibrium_with": ["elemental Ge", "solid Ba₂GeP₂ from the Materials Project"]}, "opposite_growth": {"chemical_potentials_from_elements_at_0_K_eV": {"P": -0.2}, "in_equilibrium_with": ["elemental Ge", "solid BaP₃ from the Materials Project"], "adds_to_formation_energy_eV": 0.31}, "unpaired_electrons": {"+1": 0, "0": 1, "-1": 0}, "capture_of_a_carrier": {"charge_before": 1, "captures": "electron", "zero_phonon_line_eV": 0.7, "relaxation_energy_eV": 0.21, "mean_phonon_energy_meV": 20, "huang_rhys_factor": 10.6, "classical_barrier_to_nonradiative_capture_eV": 0.28, "emission_peak_if_radiative_eV": 0.49, "emission_width_at_300_K_eV": 0.25}}, "structure": {"cell": {"a": 7.66, "c": 8.54}, "sites": [["Ba", "2a", 0, 0, 0], ["Ba", "2c", 0, 0.5, 0.0287], ["Ge", "4e", 0.1666, 0.5, 0.6174], ["Ge", "4e", 0.3321, 0.5, 0.369], ["P", "8f", 0.2349, 0.2503, 0.7588]], "relaxed_in": "r²SCAN", "starting_structure": "a measured one from the Crystallography Open Database"}, "ground_state": {"method": "r²SCAN", "program": "our DFT code", "energy_above_hull_meV_per_atom": 0, "magnetic_order": "none"}, "notes_on_the_results": {"notes": ["Aligned by the mean electrostatic potential, HSE06's valence-band top lies 0.25 eV below r²SCAN's, and its conduction-band bottom 0.20 eV above r²SCAN's, whose gap is 0.80 eV with the supercell's settings. Unless it is said below, a deep level stays put while those edges move, so its depth changes by that edge's shift.", "At a charge of +1, its 2 nearest Ge (at first 2.32 Å away) move about 0.2 Å inwards. At a charge of 0, with one unpaired electron and 39% of the atoms' spin on two Ge, its 2 nearest Ge (at first 2.32 Å away) move about 0.25 Å inwards. At a charge of −1, its 2 nearest Ge (at first 2.32 Å away) move by 0.2 to 0.4 Å inwards.", "At a charge of +3 it or the atoms near it can rearrange, but the best such structure that was found misses being stable by 0.65 eV where it comes nearest: its 2 nearest Ge (at first 2.32 Å away) move about 0.45 Å outwards.", "At a charge of +1 the defect can capture an electron from the conduction-band bottom, which frees 0.70 eV. The atoms then move, by 3.4 amu^½ Å in mass-weighted distance, and give 0.21 eV to phonons, so the emission peaks at 0.49 eV. Of that relaxation, 0.05 eV is the correction for the cell's size, mostly for the ions' polarisation beyond it. The motion and its forces are only those within the cell. By the forces that set off that motion, the phonons' mean energy is 20 meV, and so the Huang–Rhys factor is 11. That makes the band 0.15 eV wide at half its height in the cold, and 0.25 eV at 300 K. The two states' parabolas cross 0.28 eV up, which is the classical barrier to capture without light. Any error in HSE06's gap passes into these energies. Stiff modes rule the phonons' mean energy, so the Huang–Rhys factor is a lower bound. In our tests in GaN, this method's emission peaks were 0.15 to 0.9 eV too low.", "These numbers aren't settled, and are only for information. With the Fermi level at the valence-band top, the formation energy came out at 2.06 eV at a charge of −1. Counted from the valence-band top, the runs put the level (0/−1) at 0.72 eV.", "The energy at a charge of −1 and the levels beside it aren't settled, since they turn on whether one of its orbitals shifts with a band edge from r²SCAN to HSE06.", "The remaining notes are on the crystal's structure and ground state.", "At its size, the gap in r²SCAN is typically 20 to 40% too narrow, by our tests, and can be under half the real one."]}, "run_times": {"this_property": ["Our DFT code, r²SCAN single point (20 atoms, 3×3×3 k-mesh): 14 s on 4 vCPUs (AMD EPYC).", "Our DFT code, HSE06 single point with band energies (20 atoms, 32 k-points, bands at 2 k-points): 2.1 min on 32 vCPUs (AMD EPYC).", "Our DFT code, r²SCAN single point with band energies (20 atoms, 54 k-points, bands at 4 k-points): 35 s on 4 vCPUs (AMD EPYC).", "Our DFT code, r²SCAN DFPT Γ-point phonons, permittivity and Born charges with their ground state (20 atoms, 48 k-points, 192-point k-mesh for the density and further k-points of its own for the field's response): 12 min on 4 vCPUs (Intel Xeon 6975P-C).", "pydefect, finite-size charge corrections, 16 runs: 1 to 3 s each on 4 vCPUs, summing to 32 s.", "Its runs, timed or not, include those on the perfect crystal, and any on an element, but not those behind its hull of competing phases."]}}